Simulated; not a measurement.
{"title": "Cd dissolved in Cu", "series": ["Cd in elemental metals, on the host's site", "Guests in Cu, on the host's site"], "method": "Plane-wave PAW DFT in our DFT code, in a neutral periodic cell of the ideal crystal, of fixed size, at 0 K, with no zero-point energy or spin–orbit coupling. The learned potential PET-MAD-S 1.6 proposed starting structures, and gives none of the values. r²SCAN relaxed them with quicker settings: a 2×2×2 k-mesh, a smearing of 0.2 eV, coarser grids, larger cores for a host's late metals, and plane waves that fade out around 390 eV. r²SCAN's energies are single points at those structures, on a 6×6×6 mesh (interpolated from a coarser one) with that cutoff at 450 eV and a search for lower electronic and magnetic states, and are extrapolated from a smearing of 0.1 eV to none. PBEsol, RPBE and optB86b-vdW gave single points on the coarse mesh, with spin only where r²SCAN has moments and with those structures stretched to each one's own lattice, and take r²SCAN's correction for the mesh.", "definitions": "A solution energy is that of putting one guest atom in the crystal, and is positive where that costs energy. The guest comes from hexagonal close-packed Cd. A removed host atom joins the host. A relaxation volume is by how much the defect would swell a free crystal, from the cell's pressure. The strain energy is roughly what that swelling would take off the solution energy, and hasn't been taken off. A route's highest saddle includes the making of any vacancy, and so is its activation energy in equilibrium, along its easiest direction. Routes and sites that aren't listed aren't compared, and may be lower.", "known_errors": "These solution energies haven't been checked against measurements. In metals, solutes' activation energies by vacancies were on average 6% off the measured ones, and their differences 74%. That misses our mark for the differences. In tests, a final mesh 1.6 times as dense moved 9 solution energies by 0.03 eV on average (0.9% of their size, and 0.06 eV at most). Cells of twice the size moved 15 solution energies by 0.05 eV on average (1.4% of their size, and 0.19 eV at most). VASP in our DFT code's place moved 9 solution energies by 0.01 eV on average (0.3% of their size, and 0.03 eV at most).", "host": {"name": "Cu", "structure": "face-centred cubic", "space_group": "Fm-3m (225)", "r²SCAN lattice constants, Å": [3.576, 3.576, 3.576], "r²SCAN bulk modulus, GPa": 162, "supercell": "108 sites, at least 10.73 Å from their images"}, "sites": {"on the Cu site": {"solution energy, eV": {"r²SCAN": 0.56, "PBEsol": 0.53, "RPBE": 0.54, "optB86b-vdW": 0.5}, "agreement": "r²SCAN, PBEsol, RPBE and optB86b-vdW put it from 0.50 to 0.56 eV, a spread of 11% of r²SCAN's value.", "in r²SCAN": {"guest's nearest atoms' distances, Å": {"Cu": [2.61, 2.61, 2.61, 2.61, 2.61, 2.61, 2.61, 2.61, 2.61, 2.61, 2.61, 2.61]}, "guest's Bader charge, e": 0.19, "guest's Bader volume, Å³": 14.5, "guest's moment, μB": 0.0, "relaxation volume, Å³": 8.5, "those distances in the perfect crystal, Å": {"Cu": [2.53, 2.53, 2.53, 2.53, 2.53, 2.53, 2.53, 2.53, 2.53, 2.53, 2.53, 2.53]}, "guest's distance from the site, Å": 0.0, "largest move of a host atom, Å": 0.08, "strain energy of the fixed cell, eV": 0.03, "atoms around the guest (x y z from it, Å)": "Cu -1.84 -1.84 0.00; Cu 0.00 -1.84 1.84; Cu -1.84 0.00 1.84; Cu 0.00 -1.84 -1.85; Cu 1.84 -1.84 0.00; Cu -1.84 0.00 -1.85; Cu 1.84 0.00 1.84; Cu -1.84 1.85 0.00; Cu 0.00 1.85 1.84; Cu 0.00 1.84 -1.84; Cu 1.84 0.00 -1.84; Cu 1.84 1.85 0.00"}}}, "compared": {"each route's highest saddle over the guest on its lowest site, eV": {"by vacancies": {"r²SCAN": 1.71, "PBEsol": 1.82, "RPBE": 1.42, "optB86b-vdW": 1.64}}}, "run_times": ["r²SCAN relaxation of the perfect supercell, in our DFT code (108 atoms): 44 s on 16 vCPUs (AMD EPYC).", "r²SCAN single points at the full cutoff, on the fine mesh with a search for lower electronic states, and on the coarse mesh, in our DFT code (108 atoms): 1,082 s on 16 vCPUs (AMD EPYC).", "single points in PBEsol, RPBE, optB86b-vdW, in our DFT code (108 atoms): 160 s on 8 vCPUs (AMD EPYC).", "relaxations of a reference crystal or molecule in each functional, in our DFT code, 4 runs (1 to 2 atoms): 7 to 22 s each on 8 vCPUs (AMD EPYC, Intel Xeon 6975P-C, Intel Xeon Platinum 8488C).", "a search for single sites' forms with the learned potential PET-MAD-S 1.6, which only proposes structures (108 atoms): 73 s on 4 vCPUs (AMD EPYC).", "r²SCAN relaxations of one site, in our DFT code (108 atoms): 68 s on 8 vCPUs (AMD EPYC 9755).", "r²SCAN single points at the full cutoff, on the fine mesh with a search for lower electronic states, and on the coarse mesh, in our DFT code (108 atoms): 37 s on one H100.", "single points in PBEsol, RPBE, optB86b-vdW, in our DFT code (108 atoms): 14 s on one H100."]}